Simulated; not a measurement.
{"formula": "K2ZnSnO4", "space_group": "I-4", "property": "band gap", "method": {"name": "HSE06, without phonons or spin–orbit coupling, but for the values that name the coupling", "program": "dft", "known_error": "In our tests on 31 oxides and halides of Zn, Cd, Ga, In, Ge, Sn or Sb, HSE06's gap was nearly always narrower than the measured one, by 0.55 eV on average."}, "notes": ["The change that spin–orbit coupling makes to the gap is from HSE06 made self-consistent with it."], "structure": {"cell": {"a": 5.877, "c": 7.645}, "sites": [["K", "2a", 0, 0, 0], ["K", "2c", 0, 0.5, 0.25], ["Zn", "2b", 0, 0, 0.5], ["Sn", "2d", 0, 0.5, 0.75], ["O", "8g", 0.1505, 0.2561, 0.618]], "relaxed_in": "r²SCAN", "starting_structure": "a calculated one from the Alexandria database"}, "values": {"band_gap_eV": 3.47, "gap_type": "direct", "valence_top_at": "Γ", "conduction_bottom_at": "Γ", "least_direct_gap_eV": 3.47, "band_gap_with_spin_orbit_eV": 3.47, "least_direct_gap_with_spin_orbit_eV": 3.47}, "ground_state": {"method": "r²SCAN", "program": "dft", "energy_above_hull_meV_per_atom": 26, "band_gap_eV": 2.35, "band_gap_with_spin_orbit_eV": 2.35, "magnetic_order": "none"}, "run_times": {"this_property": ["HSE06 single point, 2 runs (8 atoms): 8 s (3×3×3 k-mesh) and 17 s (4×4×4 k-mesh) on 16 vCPUs (Intel Xeon).", "HSE06+SOC single point (8 atoms, 3×3×3 k-mesh): 20 s on 16 vCPUs (Intel Xeon).", "Together these used 12 vCPU-minutes."]}}